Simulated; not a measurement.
{"material": "AlN with Hf on 6.25% of the cation sites and compensating vacancies on 2.08% of the cation sites, as a (0001) film at -3% biaxial strain", "wanted": "its permittivity, stiffness and piezoelectric constants", "series": ["AlN with 3 Hf on cation sites and 1 cation vacancy, in a cell of 48 formula units, as a film: the strain changes", "AlN with 3 X on cation sites and 1 cation vacancy, in a cell of 48 formula units, as a film at -3% strain: the element X changes"], "method": "Plane-wave PAW DFT in our DFT code, at 0 K, in a neutral periodic cell of 48 formula units, Al44Hf3N48, with a smooth cutoff centred at 570 eV (510 in HSE06). Structures were searched with the learned potential PET-MAD, and relaxed on the forces of r²SCAN+rVV10. The cations are in one fixed quasi-random arrangement. Vacancies and guest anions are on the lowest sites that a search of the stress-free phase found. The film is a bulk cell with no surfaces, whose plane is held at this strain from the same composition's stress-free wurtzite phase (positive is tensile). Its height is free. Values in r²SCAN, PBEsol and LDA are each relaxed again in that functional, on its own lattice. Gaps are between the last filled and the first empty level on four k-points that include Γ, after a search for lower electronic states, and HSE06's are on the r²SCAN+rVV10 structures. Optical permittivities and Born charges are by perturbation theory, on k-points that our DFT code refines. The ions' harmonic response, the stiffness and the Berry phases are by finite differences on the k-point (¼, ¼, ¼).", "definitions": "Permittivities are relative and at fixed strain, stiffnesses are at fixed field, and piezoelectric constants are the proper ones. All are those of one domain, with no part from moving walls, hopping defects or a change of phase. Axis 3 is c, from a cation to the anion that it bonds along c, and the tensors are averaged about it. d33f = e33/C33 and e31f = e31 − e33·C13/C33 are a clamped film's, kt² = e33²/(e33² + ε₀·ε33·C33), and the sound speed is the longitudinal one at open circuit. Stiffnesses are the slopes of the stress in the strained state, and C13 is that of σ3. The effective polar frequency is that at which one vibration with all the Born charges' strength would give the ions' part of the permittivity. The shifts are means along axis 3, for a field or a strain along it, and linearity is tested only there. Coordinations are Hoppe's effective ones.", "known_errors": ["Mean errors of r²SCAN+rVV10 against measurements at room temperature, with marks that were set beforehand: undoped wurtzites' stiffness, 5% on 15 values (mark 10%); undoped wurtzites' piezoelectric constants, 17% on 6 values (mark 20%); undoped wurtzites' static permittivity, 8% on 5 values (mark 15%); AlScN's stiffness, 5% on 14 values (mark 10%) and 8% on 6 changes with doping (mark 50%); AlScN's piezoelectric constants e, 10% on 11 values (mark 20%) and 22% on 2 changes with doping (mark 50%); AlScN's piezoelectric constants d, 13% on 7 values (mark 30%); d33 in wurtzite alloys other than AlScN, 57% on 4 values (mark 30%), which misses; their gain in d33, 37% on 6 changes with doping (mark 50%); AlN alloys' coupling, 36% on 7 values (mark 30%) and 65% on 2 changes with doping (mark 50%), which misses; AlN alloys' sound speed, 6% on 5 values (mark 7%) and 20% on 3 changes with doping (mark 50%); AlN alloys' static permittivity, 19% on 8 values (mark 20%); wurtzites' optical permittivity, 12% on 11 values (mark 10%) and 37% on 5 changes with doping (mark 50%), which misses.", "For AlN and its alloys alone, the sizes were off by these amounts: static permittivity −35 to +15% (9 values); constants e −13 to +24% (14 values); constants d −22 to +28% (9 values); coupling −4 to +94% (7 values); stiffness −16 to +14% (19 values); optical permittivity −6 to −3% (3 values).", "Most alloys' measured values are films' or resonators', and laboratories differ by up to about half, so that error may not all be the method's. Strained films, GaN's piezoelectric constants and hosts other than AlN, GaN and ZnO weren't checked against measurements.", "Against denser k-meshes, in three alloys, the semilocal permittivities, stiffnesses and e33 moved by 0.2% at most, and the shears' e by under 2%.", "In 8 polar cells VASP, along our DFT code's patterns of shifts, differed on average by 12.6% in the ions' part of ε33, 1.2% in e33 and 0.3% in C33.", "In 12 nitride alloys, the standard deviation between two or three quasi-random arrangements was 0 to 8% in e33, 1 to 12% in d33f and 0 to 5% in ε33."], "phases": {"wurtzite": {"static_permittivity_33": {"r²SCAN+rVV10": 9.49, "r²SCAN": 9.51, "PBEsol": 10.14, "LDA": 9.9}, "static_permittivity_11": {"r²SCAN+rVV10": 7.98, "r²SCAN": 7.98, "PBEsol": 8.54, "LDA": 8.38}, "optical_permittivity_33": {"r²SCAN+rVV10": 4.61, "r²SCAN": 4.59, "PBEsol": 5.03, "LDA": 4.95}, "optical_permittivity_11": {"r²SCAN+rVV10": 4.36, "r²SCAN": 4.35, "PBEsol": 4.75, "LDA": 4.67}, "e33_C_per_m2": {"r²SCAN+rVV10": 1.1, "r²SCAN": 1.05, "PBEsol": 1.16, "LDA": 1.22}, "e31_C_per_m2": {"r²SCAN+rVV10": -0.73, "r²SCAN": -0.71, "PBEsol": -0.74, "LDA": -0.77}, "e15_C_per_m2": {"r²SCAN+rVV10": -0.56, "r²SCAN": -0.54, "PBEsol": -0.58, "LDA": -0.61}, "d33f_pm_per_V": {"r²SCAN+rVV10": 2.65, "r²SCAN": 2.54, "PBEsol": 3.02, "LDA": 3.04}, "e31f_C_per_m2": {"r²SCAN+rVV10": -1.03, "r²SCAN": -1.0, "PBEsol": -1.09, "LDA": -1.13}, "thickness_coupling_kt2_percent": {"r²SCAN+rVV10": 3.4, "r²SCAN": 3.1, "PBEsol": 3.7, "LDA": 4.1}, "C33_GPa": {"r²SCAN+rVV10": 414, "r²SCAN": 413, "PBEsol": 383, "LDA": 401}, "C11_GPa": {"r²SCAN+rVV10": 420, "r²SCAN": 419, "PBEsol": 388, "LDA": 405}, "C12_GPa": {"r²SCAN+rVV10": 182, "r²SCAN": 180, "PBEsol": 174, "LDA": 183}, "C13_GPa": {"r²SCAN+rVV10": 116, "r²SCAN": 113, "PBEsol": 114, "LDA": 121}, "C44_GPa": {"r²SCAN+rVV10": 95, "r²SCAN": 97, "PBEsol": 85, "LDA": 88}, "sound_speed_along_c_km_per_s": {"r²SCAN+rVV10": 10.28, "r²SCAN": 10.27, "PBEsol": 9.95, "LDA": 10.07}, "gap_eV": {"r²SCAN+rVV10": 3.14, "r²SCAN": 3.16, "PBEsol": 2.62, "LDA": 2.6, "HSE06": 3.93}, "lattice_constants_A": {"r²SCAN+rVV10": [3.044, 5.088], "r²SCAN": [3.048, 5.095], "PBEsol": [3.053, 5.102], "LDA": [3.029, 5.063]}, "what_explains_them_in_r²SCAN+rVV10": {"c_over_a": 1.671, "mean_u": 0.3768, "least_and_most_buckling_of_a_column_A": [0.13, 0.7], "volume_per_cation_site_A3": 20.42, "density_g_per_cm3": 4.058, "by_element": {"Al": {"coordination": 4.0, "bond_A": 1.865, "bader_charge_e": 2.5, "born_charge_11_33_e": [2.55, 2.68], "shift_against_N_pm_per_MV_per_cm": 0.19, "shift_against_N_pm_per_percent_of_strain": 0.72}, "Hf": {"coordination": 4.1, "bond_A": 2.024, "bader_charge_e": 2.32, "born_charge_11_33_e": [3.57, 3.94], "shift_against_N_pm_per_MV_per_cm": 0.29, "shift_against_N_pm_per_percent_of_strain": 1.73}, "N": {"coordination": 3.9, "bond_A": 1.871, "bader_charge_e": -2.44, "born_charge_11_33_e": [-2.56, -2.7]}}, "mean_stress_in_the_plane_GPa": -14.7, "vacancies'_and_guest_anions'_sites": [{"what": "cation vacancy", "bonded_sites": ["N", "N", "N", "N"], "nearest_dopant_A": 3.0}], "effective_polar_frequency_11_33_per_cm": [683, 619], "ions'_part_of_the_permittivity_33": {"linear": 4.88, "between fields of ±1 MV/cm": 4.87}, "with_the_ions_clamped": {"e33_C_per_m2": -0.6, "C33_GPa": 516}, "ions'_part_of_e33_C_per_m2": {"linear": 1.7, "between strains of ±0.5%": 1.7}}}}, "changes": {"from": "AlN with Hf on 6.25% of the cation sites and compensating vacancies on 2.08% of the cation sites, as a (0001) film at 0% biaxial strain", "the wurtzite phase's static permittivity along c": {"r²SCAN+rVV10": -0.53, "r²SCAN": -0.51, "PBEsol": -0.61, "LDA": -0.59, "methods_agree_on_the_sign": "yes"}, "the wurtzite phase's e33, in C/m²": {"r²SCAN+rVV10": -0.61, "r²SCAN": -0.6, "PBEsol": -0.64, "LDA": -0.65, "methods_agree_on_the_sign": "yes"}, "the wurtzite phase's d33 with its plane clamped, in pm/V": {"r²SCAN+rVV10": -2.57, "r²SCAN": -2.47, "PBEsol": -3.03, "LDA": -2.99, "methods_agree_on_the_sign": "yes"}, "the wurtzite phase's thickness coupling kt², in %": {"r²SCAN+rVV10": -5.7, "r²SCAN": -5.4, "PBEsol": -6.6, "LDA": -6.7, "methods_agree_on_the_sign": "yes"}, "the wurtzite phase's C33, in GPa": {"r²SCAN+rVV10": 87, "r²SCAN": 85, "PBEsol": 85, "LDA": 90, "methods_agree_on_the_sign": "yes"}}, "r²SCAN+rVV10_structure_of_the_wurtzite_phase": {"cell_A": [[9.133, 0.0, 0.0], [0.0, 10.546, 0.0], [0.0, 0.0, 10.177]], "fractional_positions": {"Al": "0.9993 0.0009 0.0000; 0.1660 0.2518 0.0016; 0.0026 0.1668 0.2516; 0.1652 0.4184 0.2502; 0.9957 0.9990 0.5030; 0.1643 0.2543 0.5023; 0.0013 0.1674 0.7511; 0.1626 0.4199 0.7508; 0.9994 0.5010 0.9982; 0.1654 0.7478 0.9981; 0.0044 0.6665 0.2513; 0.1638 0.9144 0.2445; 0.9982 0.4998 0.5009; 0.1613 0.7448 0.5034; 0.9903 0.6682 0.7468; 0.1603 0.9145 0.7561; 0.3329 0.9997 0.9999; 0.5015 0.2474 0.0059; 0.3303 0.1685 0.2480; 0.4971 0.4110 0.2533; 0.5036 0.2518 0.4988; 0.3307 0.1684 0.7580; 0.3321 0.5022 0.0046; 0.4964 0.7503 0.9950; 0.3275 0.6685 0.2516; 0.4993 0.9217 0.2452; 0.3297 0.5033 0.4944; 0.5040 0.7449 0.5040; 0.3299 0.6746 0.7459; 0.5049 0.9113 0.7538; 0.6686 0.9994 0.9988; 0.8350 0.2487 0.9996; 0.6689 0.1654 0.2507; 0.8392 0.4092 0.2519; 0.6726 0.9990 0.5010; 0.8346 0.2494 0.5025; 0.6698 0.1639 0.7504; 0.8361 0.4180 0.7485; 0.6717 0.4951 0.0041; 0.8370 0.7523 0.9936; 0.8383 0.9226 0.2511; 0.6719 0.5010 0.4967; 0.8321 0.7493 0.5052; 0.8322 0.9125 0.7468", "Hf": "0.3351 0.9948 0.5063; 0.5028 0.4254 0.7484; 0.6675 0.6680 0.2261", "N": "0.0027 0.0039 0.1861; 0.1660 0.2530 0.1878; 0.0020 0.1658 0.4389; 0.1646 0.4176 0.4356; 0.0013 0.0034 0.6883; 0.1683 0.2527 0.6891; 0.0021 0.1672 0.9375; 0.1682 0.4177 0.9380; 0.9987 0.5004 0.1857; 0.1659 0.7487 0.1843; 0.9980 0.6637 0.4356; 0.1562 0.9102 0.4323; 0.0002 0.4999 0.6864; 0.1605 0.7519 0.6882; 0.0002 0.6654 0.9346; 0.1655 0.9158 0.9416; 0.3301 0.0027 0.1895; 0.4997 0.2457 0.1911; 0.3326 0.1743 0.4352; 0.4988 0.4180 0.4398; 0.3303 0.0020 0.7058; 0.4986 0.2408 0.6849; 0.3335 0.1686 0.9428; 0.5006 0.4159 0.9510; 0.3342 0.5009 0.1907; 0.4798 0.7601 0.1831; 0.3314 0.6691 0.4351; 0.5131 0.9121 0.4293; 0.3194 0.5085 0.6788; 0.4811 0.7603 0.6784; 0.3322 0.6651 0.9341; 0.5009 0.9177 0.9394; 0.6687 0.9999 0.1855; 0.8362 0.2454 0.1867; 0.6679 0.1661 0.4377; 0.8366 0.4130 0.4354; 0.6659 0.0004 0.6864; 0.8353 0.2485 0.6887; 0.6667 0.1671 0.9378; 0.8351 0.4145 0.9361; 0.6686 0.4788 0.1903; 0.8536 0.7617 0.1837; 0.6682 0.6656 0.4330; 0.8343 0.9171 0.4354; 0.6788 0.4924 0.6748; 0.8413 0.7567 0.6814; 0.6671 0.6648 0.9931; 0.8341 0.9190 0.9348"}}, "run_times": ["one phase's search with PET-MAD, and its r²SCAN+rVV10 relaxations in our DFT code (95 atoms): 683 s on 4 vCPUs (AMD EPYC).", "one phase's search with PET-MAD, and its r²SCAN+rVV10 relaxations in our DFT code (95 atoms): 652 s on 8 vCPUs (AMD EPYC).", "one phase's r²SCAN+rVV10 relaxations in our DFT code as a clamped film, with starts and steps from PET-MAD (95 atoms): 136 s on 8 vCPUs (AMD EPYC).", "r²SCAN+rVV10 relaxations and responses to fields and strains, for 1 phase, in our DFT code (95 atoms): 1,522 s on 16 vCPUs (Intel Xeon).", "the phases relaxed again in r²SCAN, in our DFT code, with steps from PET-MAD (95 atoms): 90 s on 8 vCPUs (Intel Xeon).", "r²SCAN relaxations and responses to fields and strains, for 1 phase, in our DFT code (95 atoms): 707 s on 16 vCPUs (Intel Xeon).", "the phases relaxed again in PBEsol, in our DFT code, with steps from PET-MAD (95 atoms): 63 s on 8 vCPUs (Intel Xeon).", "PBEsol relaxations and responses to fields and strains, for 1 phase, in our DFT code (95 atoms): 233 s on 16 vCPUs (AMD EPYC 9R45).", "the phases relaxed again in LDA, in our DFT code, with steps from PET-MAD (95 atoms): 67 s on 8 vCPUs (Intel Xeon).", "LDA relaxations and responses to fields and strains, for 1 phase, in our DFT code (95 atoms): 410 s on 16 vCPUs (AMD EPYC 9755).", "HSE06 single points in our DFT code, with a search for lower electronic states (95 atoms): 11 s on one H100."]}